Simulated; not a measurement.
{"formula": "SrPtO3", "space_group": "Cmcm", "property": "phonon spectrum", "method": {"name": "harmonic phonons by finite displacements in r²SCAN", "program": "The DFT code for the forces and phonopy 4.13 for the interpolation, with our own scripts for the force constants and sums", "known_error": "In our tests of r²SCAN on insulators without moments, the highest optical frequency at Γ, without any longitudinal shift, was typically 1.3% from the measured one (91 crystals) and the entropy at 298 K 1.2% (62), with nine in ten within about 6 and 4%, but one soft polar mode was 30% too low."}, "notes": ["The force constants are from frozen waves at 14 distinct wavevectors, on a superlattice that is at least 12 Å across.", "The LO–TO splitting is from Born charges and ε∞ found by perturbation theory with r²SCAN.", "The optical frequencies at Γ are without the shift of the longitudinal modes.", "The sums over the modes are given whether or not the crystal survives to each temperature, and leave out anharmonicity and thermal expansion.", "An instability between the calculated wavevectors could be missed, as could a weak one to a uniform strain.", "The Debye temperature is that of a Debye spectrum with the same mean frequency, and can lie far from the usual one, which rests on the sound waves.", "The dispersion's lines are in the reciprocal axes of the conventional cell, and run from Γ up to the wave that doubles the primitive cell. A point with * is interpolated, which is least sure for the lowest branches, and can make a real mode imaginary. At ζ = 0 the longitudinal modes have their shift for that direction.", "Wavevectors q are in the reciprocal axes of the conventional cell. After ≡ comes the shortest equivalent one.", "The values leave out spin–orbit coupling.", "The remaining notes are on the crystal's structure and ground state.", "In our tests on compounds of Rh, Ir, Pd, Pt or Au with oxygen or a halogen, the gap in r²SCAN was typically 30 to 50% narrower than HSE06's, which may itself be too wide."], "values": {"has_imaginary_modes": false, "highest_frequency_cm-1": 651, "optical_frequencies_at_gamma_cm-1": [107, 109, 118, 129, 151, 152, 176, 199, 203, 274, 287, 309, 320, 390, 425, 464, 487, 490, 510, 530, 533, 534, 553, 562, 568, 579, 635], "highest_longitudinal_frequency_at_gamma_cm-1": 651, "frequencies_at_zone_boundary_cm-1": {"q = (0, 0, 1/2)": [56, 56, 65, 65, 126, 126, 128, 128, 182, 182, 185, 185, 295, 295, 298, 298, 416, 416, 488, 488, 511, 511, 521, 521, 533, 533, 561, 561, 637, 637], "q = (1, 0, 0) ≡ (0, 1, 0)": [77, 77, 102, 103, 107, 112, 115, 117, 131, 188, 192, 221, 273, 293, 309, 318, 389, 426, 496, 505, 508, 522, 526, 527, 538, 545, 569, 579, 609, 635], "q = (1, 0, 1/2) ≡ (0, 1, 1/2)": [92, 92, 92, 92, 112, 112, 115, 115, 164, 164, 197, 197, 294, 294, 301, 301, 413, 413, 490, 490, 506, 506, 525, 525, 546, 546, 576, 576, 632, 632], "q = (1/2, 1/2, 0)": [124, 128, 130, 132, 136, 153, 180, 200, 214, 230, 255, 263, 274, 301, 366, 376, 398, 421, 447, 470, 479, 482, 482, 539, 545, 552, 557, 566, 580, 633], "q = (1/2, 1/2, 1/2)": [126, 126, 129, 129, 158, 158, 181, 181, 223, 223, 253, 253, 288, 288, 384, 384, 402, 402, 472, 472, 481, 481, 489, 489, 542, 542, 561, 561, 624, 624]}, "dispersion_cm-1": {"(ζ, 0, 0)": {"ζ = 0": [0, 0, 0, 107, 109, 118, 133, 151, 152, 176, 199, 203, 274, 287, 319, 320, 390, 425, 464, 487, 510, 530, 533, 533, 553, 562, 568, 579, 627, 635], "ζ = 1/2": [126, 128, 130, 131, 136, 153, 181, 201, 208, 238, 251, 263, 274, 301, 366, 376, 396, 423, 447, 466, 476, 485, 492, 534, 539, 551, 559, 570, 580, 633], "ζ = 1": [77, 77, 102, 103, 107, 112, 115, 117, 131, 188, 192, 221, 273, 293, 309, 318, 389, 426, 496, 505, 508, 522, 526, 527, 538, 545, 569, 579, 609, 635]}, "(0, ζ, 0)": {"ζ = 0": [0, 0, 0, 107, 109, 118, 129, 151, 152, 184, 199, 245, 274, 287, 309, 320, 390, 427, 464, 487, 490, 510, 533, 533, 548, 553, 568, 579, 608, 635], "ζ = 1/2": [46, 48, 77, 109, 113, 115, 122, 125, 136, 191, 205, 226, 273, 290, 309, 319, 390, 426, 479, 496, 497, 523, 530, 531, 539, 551, 569, 579, 608, 635], "ζ = 1": [77, 77, 102, 103, 107, 112, 115, 117, 131, 188, 192, 221, 273, 293, 309, 318, 389, 426, 496, 505, 508, 522, 526, 527, 538, 545, 569, 579, 609, 635]}, "(0, 0, ζ)": {"ζ = 0": [0, 0, 0, 107, 109, 118, 129, 152, 166, 176, 199, 203, 274, 287, 309, 320, 402, 425, 464, 487, 490, 511, 530, 533, 533, 553, 562, 568, 635, 651], "ζ = 1/4*": [28, 32, 66, 85, 100, 122, 129, 165, 166, 172, 191, 199, 281, 290, 306, 311, 408, 422, 478, 487, 490, 514, 527, 533, 533, 546, 556, 566, 634, 646], "ζ = 1/2": [56, 56, 65, 65, 126, 126, 128, 128, 182, 182, 185, 185, 295, 295, 298, 298, 416, 416, 488, 488, 511, 511, 521, 521, 533, 533, 561, 561, 637, 637]}}, "density_of_states": {"bin_width_cm-1": 40, "percent_of_modes": [0, 2, 7, 15, 10, 5, 2, 7, 3, 6, 3, 7, 9, 10, 8, 6, 0]}, "mean_frequency_cm-1": 346, "mean_frequency_by_element_cm-1": {"Sr": 159, "Pt": 192, "O": 459}, "debye_temperature_of_the_mean_frequency_K": 663, "widest_gap_cm-1": 20, "branch_groups": [{"branches": 12, "range_cm-1": [0, 263], "kinetic_energy_percent": {"Sr": 48, "Pt": 44}}, {"branches": 6, "range_cm-1": [273, 427], "kinetic_energy_percent": {"O": 94}}, {"branches": 12, "range_cm-1": [447, 651], "kinetic_energy_percent": {"O": 95}}], "zero_point_energy_meV_per_atom": 64.3, "vibrational_free_energy_meV_per_atom": {"50 K": 64, "100 K": 63, "200 K": 53, "298 K": 37, "600 K": -51, "1000 K": -223}, "vibrational_entropy_J_per_K_mol_atoms": {"50 K": 1.2, "100 K": 4.9, "200 K": 12.8, "298 K": 19.8, "600 K": 34.9, "1000 K": 47.1}, "isochoric_heat_capacity_J_per_K_mol_atoms": {"50 K": 3.0, "100 K": 8.0, "200 K": 15.3, "298 K": 19.3, "600 K": 23.3, "1000 K": 24.3}, "isochoric_specific_heat_at_298_K_J_per_g_K": 0.292, "mean_on_site_force_constant_N_per_m": {"Sr": 148, "Pt": 590, "O": 213}, "rms_displacement_along_one_axis_at_298_K_Å": {"Sr": 0.07, "Pt": 0.051, "O": 0.071}, "rms_displacement_along_one_axis_at_0_K_Å": {"Sr": 0.037, "Pt": 0.025, "O": 0.052}, "rms_displacement_by_axis_at_298_K_Å": {"Sr": {"a": 0.064, "b": 0.074, "c": 0.072}, "Pt": {"a": 0.046, "b": 0.055, "c": 0.051}, "O": {"a": 0.072, "b": 0.07, "c": 0.072}}}, "structure": {"cell": {"a": 3.206, "b": 10.28, "c": 7.56}, "sites": [["Sr", "4c", 0, 0.2483, 0.25], ["Pt", "4a", 0, 0, 0], ["O", "4c", 0, 0.9275, 0.25], ["O", "8f", 0, 0.3786, 0.5436]], "relaxed_in": "r²SCAN", "starting_structure": "a calculated one from the Open Quantum Materials Database"}, "ground_state": {"method": "r²SCAN", "program": "dft", "energy_above_hull_meV_per_atom": 0, "magnetic_order": "none"}, "notes_on_the_results": {"notes": ["The zone's boundary is listed only where a wave doubles the cell. The softest mode there has 55% of its kinetic energy on Pt, 30% on Sr and 15% on O, and moves the atoms mostly along a."]}, "run_times": {"this_property": ["r²SCAN single point, 13 runs (10 atoms, 192 k-points): 14 to 29 s each on 4 vCPUs (AMD EPYC), summing to 5.3 min.", "r²SCAN single point, 89 runs: from 13 s (20 atoms, 96 k-points) to 63 s (40 atoms, 48 k-points) on 16 vCPUs, summing to 42 min.", "r²SCAN DFPT permittivity and Born charges with their ground state (10 atoms, 160 k-points, further k-points of its own for the field's response): 18 s on 16 vCPUs (AMD EPYC).", "phonopy, phonon spectrum and thermal properties from given force constants (10 atoms): 3 s on 4 vCPUs (Intel Xeon).", "phonopy, phonon density of states from given force constants (10 atoms): 2 s on 4 vCPUs (Intel Xeon).", "phonopy, phonon dispersion from given force constants (10 atoms): 1 s on 4 vCPUs (Intel Xeon).", "Together these used 12 vCPU-hours."]}}